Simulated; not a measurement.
{"formula": "Ti4NiBi2", "space_group": "I4/mcm", "property": "electric field gradients and quadrupole couplings", "method": {"name": "r²SCAN", "program": "our DFT code", "known_error": "In our tests on 74 crystals, none a known magnet or with a U, 83 quadrupole couplings lay typically 10% from the measured ones, but small ones can be far off, and in four salts with nearly degenerate d orbitals Fe's Mössbauer splittings were mostly 1.6 to 3 times too large."}, "notes": ["The gradients are for atoms at rest. Vzz is the tensor's principal value of largest size. A coupling is the size of eQVzz/h, for the isotope's tabulated quadrupole moment Q (Stone, IAEA, INDC(NDS)-0833, 2021, and for Bi arXiv:2503.19488). The gradients are calculated with harder PAW data than usual, which can change the gradients at elements other than Bi by about a tenth.", "Spin–orbit coupling is left out, which can move the gradients at and beside Bi. In our tests it moved some heavy elements' by next to nothing, and Bi's in Bi₂Se₃ by over half.", "The gradient at Ni is less sure than the known error says. In our repeats of gradients over 0.3 × 10²¹ V/m² that passed our other checks, our DFT code's and VASP's sizes differed by over a quarter at 17 of 48 sites of Ni and 12 of 44 of Ir, against 4% of all others.", "The gradients are those of the magnetic state, whose order, uneven filling of the orbitals or slight distortion can give a site a gradient or an asymmetry that the structure's symmetry forbids. Where it makes a site's atoms differ, the largest is given. An NQR line leaves out the hyperfine field of that order, which would split it."], "caution": "Some of these results are doubtful; see the notes after them.", "values": {"sites": {"Ti": {"Vzz_1e21_V_per_m2": 2.98, "asymmetry": 0.39, "isotope": "49Ti", "quadrupole_coupling_size_MHz": 17.8, "highest_NQR_line_MHz": 3.75}, "Ni": {"Vzz_1e21_V_per_m2": 2.07, "asymmetry": 0.0, "isotope": "61Ni", "quadrupole_coupling_size_MHz": 8.12, "highest_NQR_line_MHz": 4.06}, "Bi": {"Vzz_1e21_V_per_m2": -4.97, "asymmetry": 0.0, "Vzz_axis": "at right angles to c (towards a neighbouring Ti)", "isotope": "209Bi", "quadrupole_coupling_size_MHz": 50.7, "highest_NQR_line_MHz": 8.45}}}, "structure": {"cell": {"a": 10.662, "c": 4.785}, "sites": [["Ti", "16k", 0.0829, 0.1955, 0], ["Ni", "4a", 0, 0, 0.25], ["Bi", "8h", 0.1408, 0.6408, 0]], "relaxed_in": "r²SCAN", "starting_structure": "a calculated one from the Materials Project"}, "ground_state": {"method": "r²SCAN", "program": "our DFT code", "energy_above_hull_meV_per_atom": 0, "magnetic_order": "antiferromagnetic"}, "notes_on_the_results": {"notes": ["Among the atoms of Bi, Vzz lies along 2 different directions.", "By Löwdin's projections, Bi's p orbital along the axis of Vzz holds 1.27 electrons, and the two across it 1.28 each on average. These counts move charge from anions to cations, so they compare only between sites with like neighbours, and to about 0.03 electron. In our tests an imbalance of under 0.2 electron followed the gradient poorly.", "At Ti and Ni, a coarser mesh of k-points may change the gradient by up to a quarter, or by 0.04 × 10²¹ V/m² where it is small.", "The remaining notes are on the crystal's structure and ground state.", "DFT often gives a metal weak moments that the real one lacks, so this one's may not be real.", "Against the structure on which the magnetic orders were first compared, the lowest one's relaxation strains the crystal by up to 2.9%."]}, "run_times": {"this_property": ["Our DFT code, r²SCAN single point with electric field gradients, 2 runs (28 atoms, spin-polarised, 800 eV cutoff): 2.7 min (108 k-points) and 4.3 min (192 k-points) on 16 vCPUs (AMD EPYC).", "Our DFT code, r²SCAN single point (28 atoms, 160 k-points, spin-polarised): 77 s on 16 vCPUs (AMD EPYC).", "Together these used 2.2 vCPU-hours."]}}